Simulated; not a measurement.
{"formula": "Cs3Hg2F7", "space_group": "I4/mmm", "property": "effective masses", "method": {"name": "r²SCAN without spin–orbit coupling or phonons, as the bare bands' conductivity masses, averaged over each edge's carriers at 300 K", "program": "The DFT code and BoltzTraP2 26.3.1", "known_error": "In our tests against HSE06 with spin–orbit coupling, r²SCAN's mean masses were 8% off for the electrons of 12 semiconductors and 13% off for the holes of nine, which were mostly too light."}, "notes": ["A carrier's mass is the harmonic mean over directions.", "The distance to the next band is the least at one k-point, among the states within 0.1 eV of the edge.", "Spin–orbit coupling on its heavy atoms can change the masses markedly.", "Values are capped at 50 mₑ. A heavier mass is only rough, and the interpolation's noise can make it far too light.", "Coordinates of k are in the reciprocal axes of the conventional cell.", "The remaining notes are on the crystal's structure and ground state.", "The gap of a halide in r²SCAN is typically 25 to 35% too narrow, by our tests.", "With spin–orbit coupling a gap in r²SCAN is usually too narrow, so it needn't be nearer the real one than the gap without."], "caution": "Some of these results are doubtful; see the notes after them.", "structure": {"cell": {"a": 4.619, "c": 23.625}, "sites": [["Cs", "2a", 0, 0, 0], ["Cs", "4e", 0, 0, 0.1835], ["Hg", "4e", 0, 0, 0.4032], ["F", "2b", 0, 0, 0.5], ["F", "4e", 0, 0, 0.3079], ["F", "8g", 0, 0.5, 0.0949]], "relaxed_in": "r²SCAN", "starting_structure": "a calculated one, made by putting other elements into a structure from the Materials Project or the Crystallography Open Database and relaxing it with the learned potential PET-OMat"}, "values": {"electron_mass_mₑ": 0.55, "electron_masses_by_direction_mₑ": {"in the ab plane": 0.48, "along c": 0.8}, "electron_density_of_states_mass_mₑ": 0.55, "effective_density_of_conduction_states_at_300_K_per_cm3": 1e+19, "conduction_bottom_at": "Γ", "distance_to_the_next_conduction_band_eV": 1.21, "hole_mass_mₑ": 1.5, "hole_masses_by_direction_mₑ": {"in the ab plane": 0.98, "along c": "over 50"}, "hole_density_of_states_mass_mₑ": 5.0, "effective_density_of_valence_states_at_300_K_per_cm3": 2.8e+20, "valence_top_at": "zone-boundary point k = (0.5, 0.5, 0.5)", "distance_to_the_next_valence_band_eV": 0.0}, "ground_state": {"method": "r²SCAN", "program": "dft", "energy_above_hull_meV_per_atom": 0, "magnetic_order": "none"}, "notes_on_the_results": {"notes": ["Holes, whose edge lies at the zone-boundary point k = (0.5, 0.5, 0.5): 0.98 mₑ in the ab plane and 7600 along c, with a harmonic mean of 1.47. Their density-of-states mass, with all bands and valleys, is 4.95 mₑ. Two bands meet at the edge, to within 5 meV.", "HSE06 puts the valence top at zone-boundary point k = (0.5, 0.5, 0), so the holes' masses may differ from these."]}, "run_times": {"this_property": ["r²SCAN single point with band energies, 2 runs (12 atoms, 49 k-points): 5 s (bands at 1 k-point) and 11 s (bands at 30 k-points) on 4 vCPUs (AMD EPYC).", "r²SCAN single point with band energies, 5 runs (12 atoms, 49 k-points): from 9 s (bands at 95 k-points) to 25 s (bands at 320 k-points) on 16 vCPUs, summing to 77 s.", "BoltzTraP2, band interpolation and Boltzmann transport (12 atoms, 4 bands, 517 irreducible k-points): 12 s on 4 vCPUs (Intel Xeon).", "Together these used 22 vCPU-minutes."]}}